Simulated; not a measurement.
{"formula": "RbC8", "space_group": "Fddd", "property": "sound speeds, the Debye temperature, and rough estimates of the thermal conductivity", "method": {"name": "Christoffel's equation for sound, starting from the crystal as relaxed in r²SCAN+D4", "program": "dft", "run_in": "r²SCAN+D4", "by_quantity": ["Debye temperature, longitudinal speed of sound, transverse speed of sound: r²SCAN+D4, from the elastic constants"], "in_general": "The elastic constants, from strained cells in the ground state's own method, give the speeds and the Debye temperature. Cahill's model gives the conductivity of a glass, and Slack's formula a rough one for the crystal, with no scattering calculated and the anharmonicity guessed from Poisson's ratio. In our test on 51 measured crystals, with r²SCAN's elastic constants, Slack's was typically off by a factor of 2.6, either way. The ground state's own program gives the stresses. Our own scripts fit the elastic constants to them, and apply the published formulas."}, "values": {"longitudinal_sound_speed_of_a_polycrystal_in_km/s": 9.01, "shear_sound_speed_of_a_polycrystal_in_km/s": 5.42, "Debye_mean_of_the_sound_speeds_in_km/s": 2.86, "highest_sound_speed_in_any_direction_in_km/s": 15.8, "lowest_sound_speed_in_any_direction_in_km/s": 1.3, "acoustic_impedance_of_a_polycrystal_in_MRayl": 22.8, "Debye_temperature_from_the_elastic_constants_in_K": 360, "least_lattice_thermal_conductivity_at_300_K_by_Cahill's_model_in_W/(m_K)": 1.42, "lattice_thermal_conductivity_at_300_K_by_Slack's_formula_in_W/(m_K)": null}, "structure": {"origin_choice": 2, "cell": {"a": 4.946, "b": 8.567, "c": 22.468}, "sites": [["Rb", "8a", 0.125, 0.125, 0.125], ["C", "32h", 0.125, 0.2916, 0], ["C", "32h", 0.1249, 0.2917, 0.5013]], "relaxed_in": "r²SCAN+D4", "starting_structure": "a calculated one from the Alexandria database"}, "notes_on_the_results": {"notes": ["Sound, from the elastic constants by the DFT code's r²SCAN+D4: in a polycrystal 9.01 km/s lengthwise and 5.42 in shear, from a bulk modulus of 106 GPa, a shear modulus of 74.5 GPa and a density of 2.53 g/cm³. Its acoustic impedance is 22.8 MRayl.", "The three waves' speeds in km/s are 15.80, 10.39 and 1.30 along a; 15.80, 10.39 and 1.44 along b; 4.48, 1.44 and 1.30 along c. Over all directions they range from 1.30 to 15.80.", "Debye temperature: 360 K, from a mean speed of 2.86 km/s, which is over the single crystal's directions and weights the slowest waves most.", "Cahill's model gives 1.42 W/(m K) at 300 K for the conductivity that its lattice would have as a glass, which is roughly the least that it could have.", "In r²SCAN+D4 it is a metal, whose electrons carry and scatter heat, so Slack's estimate is left out.", "A scan of these strained cells with the program dftd4 found no sharp step in D4."]}, "run_times": {"this_calculation": ["r²SCAN+D4 relaxation in a fixed cell for the elastic constants, 7 runs (18 atoms, 14×14×14 k-mesh): from 72 s (4 steps) to 4.9 min (5 steps) on 16 vCPUs (AMD EPYC), summing to 22 min.", "dftd4, D4 dispersion coefficients under strain (18 atoms): 2 s on 4 vCPUs (AMD EPYC).", "Together these used 5.8 vCPU-hours."]}}